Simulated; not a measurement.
{"formula": "Zr2CrIr2CuAl2", "space_group": "P-4m2", "property": "electric field gradients and quadrupole couplings", "method": {"name": "r²SCAN", "program": "our DFT code", "known_error": "In our tests on 74 crystals, none a known magnet or with a U, 83 quadrupole couplings lay typically 10% from the measured ones, but small ones can be far off, and in four salts with nearly degenerate d orbitals Fe's Mössbauer splittings were mostly 1.6 to 3 times too large."}, "notes": ["The gradients are for atoms at rest. Vzz is the tensor's principal value of largest size. A coupling is the size of eQVzz/h, for the isotope's tabulated quadrupole moment Q (Stone, IAEA, INDC(NDS)-0833, 2021). A site's number counts its element's sites in the structure's order. The gradients are calculated with harder PAW data than usual, which can change the gradients at elements other than Ir by about a tenth.", "Spin–orbit coupling is left out, which can move the gradients at and beside Ir. In our tests it moved some heavy elements' by next to nothing, and Bi's in Bi₂Se₃ by over half.", "The gradients are those of the magnetic state, whose order, uneven filling of the orbitals or slight distortion can give a site a gradient or an asymmetry that the structure's symmetry forbids. Where it makes a site's atoms differ, the largest is given. An NQR line leaves out the hyperfine field of that order, which would split it.", "The remaining notes are on the crystal's structure and ground state.", "r²SCAN puts the magnetic metals Cr, Fe and Co too low in energy beside many of their compounds, so one that has been made can seem unstable, most of all where that element is among its competing phases.", "r²SCAN can give a metal moments that are too large, or that the real one lacks, and can choose the wrong order."], "caution": "Some of these results are doubtful; see the notes after them.", "structure": {"cell": {"a": 4.38, "c": 6.564}, "sites": [["Zr", "2g", 0, 0.5, 0.2555], ["Cr", "1a", 0, 0, 0], ["Ir", "1b", 0.5, 0.5, 0], ["Ir", "1d", 0, 0, 0.5], ["Cu", "1c", 0.5, 0.5, 0.5], ["Al", "2g", 0, 0.5, 0.7421]], "relaxed_in": "r²SCAN", "starting_structure": "a calculated one from the Open Quantum Materials Database"}, "values": {"sites": {"Zr": {"Vzz_1e21_V_per_m2": -1.96, "asymmetry": 0.24, "isotope": "91Zr", "quadrupole_coupling_size_MHz": 8.34, "highest_NQR_line_MHz": 2.47}, "Cr": {"Vzz_1e21_V_per_m2": -0.69, "asymmetry": 0.0, "isotope": "53Cr", "quadrupole_coupling_size_MHz": 2.52, "highest_NQR_line_MHz": 1.26}, "Cu": {"Vzz_1e21_V_per_m2": 0.72, "asymmetry": 0.0, "isotope": "63Cu", "quadrupole_coupling_size_MHz": 3.85, "highest_NQR_line_MHz": 1.92}, "Al": {"Vzz_1e21_V_per_m2": -0.72, "asymmetry": 0.01, "isotope": "27Al", "quadrupole_coupling_size_MHz": 2.55, "highest_NQR_line_MHz": 0.764}}}, "ground_state": {"method": "r²SCAN", "program": "our DFT code", "energy_above_hull_meV_per_atom": 72, "magnetic_order": "ferromagnetic"}, "notes_on_the_results": {"notes": ["At Ir1, a coarser mesh of k-points changes the gradient by 13%.", "At Ir2, a coarser mesh of k-points changes the gradient by 22%.", "By Löwdin's projections, Ir1's d orbitals hold 8.02 electrons, and dxy + dx²−y² − (dxz + dyz)/2 − dz² is −0.06, with z along the axis of Vzz; Ir2's d orbitals hold 8.06 electrons, and dxy + dx²−y² − (dxz + dyz)/2 − dz² is +0.01, with z along the axis of Vzz. These counts move charge from anions to cations, so they compare only between sites with like neighbours, and to about 0.03 electron. A positive imbalance makes Vzz more positive, but uneven p orbitals, which aren't counted, often outweigh it.", "The gradient at Ir1 and Ir2 is less sure than the known error says. In our repeats of gradients over 0.3 × 10²¹ V/m² that passed our other checks, our DFT code's and VASP's sizes differed by over a quarter at 17 of 48 sites of Ni and 12 of 44 of Ir, against 4% of all others.", "At Zr, Cr, Cu and Al, a coarser mesh of k-points may change the gradient by up to a quarter, or by 0.04 × 10²¹ V/m² where it is small."]}, "run_times": {"this_property": ["Our DFT code, r²SCAN single point with electric field gradients, 2 runs (8 atoms, spin-polarised, 800 eV cutoff): 76 s (1,452 k-points) and 3.5 min (3,042 k-points) on 16 vCPUs.", "Our DFT code, r²SCAN single point (8 atoms, 640 k-points, spin-polarised): 1.7 min on 4 vCPUs (Intel Xeon).", "Together these used 83 vCPU-minutes."]}}